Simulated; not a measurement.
{"formula": "ScIrSi3", "space_group": "I4mm", "property": "Mössbauer parameters", "of": {"nucleus": "193Ir"}, "method": {"name": "r²SCAN", "program": "dft", "known_error": "These runs use's own PAW data, which differ from the ground state's."}, "notes": ["Spin–orbit coupling is left out, which can move the gradients at and beside Ir. In our tests it moved some heavy elements' by next to nothing, and Bi's in Bi₂Se₃ by over half."], "structure": {"cell": {"a": 4.063, "c": 9.804}, "sites": [["Sc", "2a", 0, 0, 0], ["Ir", "2a", 0, 0, 0.3411], ["Si", "2a", 0, 0, 0.5741], ["Si", "4b", 0, 0.5, 0.2242]], "relaxed_in": "r²SCAN", "starting_structure": "a guess, made by putting other elements into another crystal's structure, and relaxing or resizing it with learned potentials"}, "values": {"sites": {"Ir": {"isomer_shift_mm_per_s": 0.96, "quadrupole_splitting_mm_per_s": -1.35, "Vzz_1e21_V_per_m2": -8.73, "asymmetry": 0, "Vzz_axis": "along c (towards a neighbouring Si)"}}}, "ground_state": {"method": "r²SCAN", "program": "dft", "energy_above_hull_meV_per_atom": 108, "magnetic_order": "none"}, "notes_on_the_results": {"notes": ["The parameters are for atoms at rest. Velocities are for the γ ray of 73 keV. The splitting has the sign of eQVzz, for the ground level's tabulated quadrupole moment Q of +751 mb (Stone, IAEA, INDC(NDS)-0833, 2021).", "By Löwdin's projections in the DFT code, Ir's d orbitals hold 8.18 electrons, and dxy + dx²−y² − (dxz + dyz)/2 − dz² is 0.00, with z along the axis of Vzz. These counts move charge from anions to cations, so they compare only between sites with like neighbours, and to about 0.03 electron. A positive imbalance makes Vzz more positive, but uneven p orbitals, which aren't counted, often outweigh it.", "The isomer shift is against Ir metal, from the density at the nucleus by a straight line that is fitted to the measured shifts of 7 sites. So few sites make the known error itself unsure, and five of them are complex ions, which we calculated in salts of our own choice."]}, "run_times": {"this_property": ["r²SCAN single point with electric field gradients (5 atoms, 4,800 k-points): 65 s on 4 vCPUs (Intel Xeon).", "r²SCAN single point with electric field gradients on a coarser k-mesh as a check (5 atoms, 2,304 k-points): 55 s on 4 vCPUs (Intel Xeon).", "r²SCAN single point (5 atoms, 1,125 k-points): 19 s on 4 vCPUs (Intel Xeon).", "Together these used 9.3 vCPU-minutes."]}}